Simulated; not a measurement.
{"formula": "Ta6CoSn2", "space_group": "P-62m", "property": "Bader charges", "method": {"name": "r²SCAN, with Bader's analysis of the density", "program": "our DFT code", "known_error": "In our tests on over 100 crystals, our DFT code's and VASP's mean charges of an element differed by 0.01 e in the median, and by about 0.3 e at most, in perchlorates, where our DFT code's match a calculation with all the electrons."}, "notes": ["Sites are numbered by element in the order of the structure's list, and are given only where an element's atoms differ by 0.05 e or more.", "A Bader charge is not an oxidation state: in a salt it's usually smaller, and in an alloy it also counts how the atoms share the space.", "Our own script averages the atoms' charges, and gives any maximum of the density on a bond between two like atoms of a non-metal or metalloid to those atoms.", "Electrons between the atoms, as in an electride, count as an atom's unless the density has a maximum there.", "The values leave out spin–orbit coupling.", "The remaining notes are on the crystal's structure and ground state.", "r²SCAN puts the magnetic metals Cr, Fe and Co too low in energy beside many of their compounds, so one that has been made can seem unstable, most of all where that element is among its competing phases."], "caution": "The crystal's structure or ground state is in some doubt; see the notes after the results.", "structure": {"cell": {"a": 7.363, "c": 3.442}, "sites": [["Ta", "3f", 0.3854, 0, 0], ["Ta", "3g", 0.7595, 0, 0.5], ["Co", "1a", 0, 0, 0], ["Sn", "2d", "1/3", "2/3", 0.5]], "relaxed_in": "r²SCAN", "starting_structure": "a calculated one from the Alexandria database"}, "values": {"mean_charges_e": {"Ta": 0.62, "Co": -1.54, "Sn": -1.1}, "charges_of_unlike_sites_e": {"Ta1": 0.56, "Ta2": 0.69}, "mean_basin_volumes_Å3": {"Ta": 17.0, "Co": 14.9, "Sn": 22.3}}, "ground_state": {"method": "r²SCAN", "program": "our DFT code", "energy_above_hull_meV_per_atom": 104, "magnetic_order": "antiferromagnetic", "kind_of_order_is_decided_in_this_method": false}, "notes_on_the_results": {"notes": ["The remaining notes are on the crystal's structure and ground state.", "The magnetic order is undecided, since the lowest states are too close to rank with confidence. DFT often gives a metal weak moments that the real one lacks, so this one's may not be real."]}, "run_times": {"this_property": ["Our DFT code, r²SCAN single point with Bader charges (18 atoms, 7×7×7 k-mesh, spin-polarised): 58 s on 16 vCPUs (AMD EPYC)."]}}